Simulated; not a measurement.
{"film": "Ni", "face": "Ni(111)", "precursor": "NiCl2", "co_reactants": ["H2"], "about": "A calculated cycle of thermal atomic layer deposition (ALD), in growth on one face of the film itself, so it says nothing of nucleation on another material. Its values are calculated, and use a measurement only where they say so. The precursor and the process may never have been tried, and volatility wasn't calculated. * marks an adsorbed species, (g) a gas and (s) a solid. Formulas show which atoms are joined, and no multiple bonds.", "caveat": "In rev-vdW-DF2's tests of this slab with Cl, CO and an adatom, a finer k-mesh than the energies' moved an energy of adsorption by up to 0.01 eV (0.8%), a wider cell (where the site was the same) by 0.007 eV (0.4%), and more held layers by 0.01 eV (0.6%), where the percentages are of those energies' mean size. r²SCAN+rVV10 makes the clean slab a stronger magnet than rev-vdW-DF2 does (0.81 μB an atom against 0.65), and can stand apart on it: counted from CH₄ and H₂, it puts a C atom 0.48 eV higher, against at most 0.13 on the pure metals without spin.", "series": ["Thermal ALD on Ni(111) with H2, in which the metal's precursor changes", "Thermal ALD on Ni(111) from NiCl2, in which the co-reactant changes", "Thermal ALD from NiCl2 and H2, in which the film or its face changes"], "conditions": "NiCl2 at 10 Pa for 2 s, then H2 at 100 Pa for 10 s, each followed by 5 s in vacuum. Single NiCl2 units are in equilibrium with larger molecules, which are taken to land as such units with no barrier.", "method": {"slab": "The slab was cut from the crystal at rev-vdW-DF2's lattice (a = 3.497 Å), and is 6.1 Å thick, with its lowest 50% of atoms held. It's a magnet in rev-vdW-DF2, with up to 0.7 μB on an atom, and the learned potentials that proposed its structures take no spin.", "dft": "Plane-wave PAW DFT in our DFT code. Each adsorbed fragment and each step was calculated alone on a slab about 11 to 14 Å wide. Learned potentials proposed poses and paths, and rev-vdW-DF2 gave the structures and the adsorbates' harmonic vibrations. r²SCAN+rVV10, optB88-vdW and RPBE are single points on those. optB88-vdW is close kin to rev-vdW-DF2, so their agreement shows little. RPBE has no dispersion, and can leave a molecule unbound on those structures, which acts as a false barrier to its landing, so its kinetics means little for bulky precursors.", "network": "The steps were listed by rule: the loss of each ligand, the scissions of small fragments, chosen transfers of H and of ligands, and the ways to volatile products. A step outside that list may be faster. A metal complex or silane that any of our cycles doses is taken only in the pose in which it lands, even where a step makes it on the face. Some have a form that is lower by 0.2 to about 2 eV, so such a step can be far too slow.", "rates": "Harmonic transition-state theory, on the adsorbates' own modes less a saddle's lowest, with those under 50 cm⁻¹ raised to that, and ideal gases with their full entropy. There's no tunnelling, and equivalent paths count once. Diffusion and a molecule's landing in its adsorbed state are assumed to have no barrier. An atom joins or leaves a solid, with no barrier, as a bare adatom. On a flat face a lone one usually lies well above the solid, so the last ligand may leave more easily at a real step or island. A metal atom can also do so with one of the face's O, as at a kink, and in a further run with one halogen. Either can give etching, which may or may not be real. Where DFT's layers of a compound film's own elements, or of Al or Zn, gather into islands, atoms also pass straight between those and the solids, which can speed etching as well as growth, though a step's values are a lone adatom's. Other atoms first have to leave theirs.", "simulation": "Our own mean-field rate equations, with 15 sites a nm² and nothing fitted to measurements, ran from the clean face for up to 100 cycles. Residues can go on building up for thousands, so even a growth that isn't marked as still changing may later fall, or stop. By-products never return, one with a metal, Si or B but no C or H leaves no faster than its vapour pressure in that functional allows (where it isn't also a reactant, and the calculated solids and 100 Pa of O2 can make it up; RPBE's is often many powers of ten above the others', and can give false etching), and the face keeps its structure. In a cycle, residues stay on top and block the face, and a solid that their chemical potentials favour is only noted. The precursor was also run by itself, on the steps that all its cycles on this face share, and once more with its metal's carbides, nitrides, oxides and phosphides free to grow and one atomic layer of the film within reach. Any carbon of its own can also become graphite, with no barrier, in a third such run, and in no other. In those three its own O, and its N except on a nitride, are crowded as its other fragments are. No other solid has a surface of its own, so the model can miss the growth of an oxide that ends a real window. The cycles ended sooner only where they repeated exactly, or were very slow to integrate. Any others are marked as still changing if their deposit varied by over 5% plus 0.005 atoms a nm² in the last 30, unless they swing. A swing's mean can depend on the time steps. Bare foreign adatoms that are under 1e-20 a site name no solid, unless the face also holds islands of them, or bare carbon chains.", "crowding": "A fragment's binding weakens as in DFT's layers of it, or of one with the same two or more atoms other than H, and steeply beyond the densest, which a small cell can make too sharp for a large ligand. Any other, and NH3, is raised by the layer's spreading pressure times its van der Waals footprint, and if it's volatile by at most its binding. Any attraction in DFT's layers is left out, unless single atoms gather into islands. A gas with a calculated vapour pressure counts as volatile above 1e-4 Pa, a sharp switch that can itself start or stop the growth. Only this cycle's own layers lend their curves, so another cycle on this face may crowd the same fragment differently. A molecule that may lie on top of the layer takes almost no room, so one that evaporates slowly can pile up past a layer. A metal complex's saddle is raised as its reactants are, and any other by the mean of its two sides. There are no hydrogen bonds between unlike species, so NH3 and H2O are hindered too much. In 5678 of our rev-vdW-DF2 calculations of a fragment or a saddle in a layer of another, made after this rule was chosen, the mean rise was 0.52 eV, and 0.80 eV by this rule, whose mean error was 0.50 eV (77% of the rises' mean size). 40% of those layers were of O, CO, Cl or F, and 75% on pure metals. A full layer can jam, since a step's products need their whole size in it, which can give a false lack of growth. Growth can be very sensitive to those sizes: making one residue 7% smaller cut one cycle's a hundredfold, and giving fragments that differ only in H their own sizes, in place of one, moved some onsets by over 200 K, in several functionals alike. The model also assumes that H crowds only H, that bare metal atoms crowd only each other, that a co-reactant's own O, N, halogen, Si, B, Al or Zn species crowd only each other (but for O beside a halide or oxide precursor), and that all the rest crowd each other. In DFT's layers those groups do crowd each other. The assumption stands in for a real layer's defects and for reactions on top of it, so the groups' amounts can add up to more than a real face holds. One further run has a single group."}, "checks_against_measurements": ["This model missed our pass mark against published processes (70% of each outcome right, and temperatures within 50 K, better than guessing their median and 75% in order). So did an earlier version, whose cases guided its changes. It ran at its own doses, on flat faces, and is fitted to no case, but wasn't built blind to any. Growth counted, self-limited or not, at any temperature that the paper tried, unless one foreign solid stayed favoured. The figures are rev-vdW-DF2's. Its new cases are too few for a pass. Of 6 processes that grew the metal, it grew it in 3, but all of those are just old cases with one more dose. In 6 that grew an oxide or a nitride, it grew no metal, but nothing else either. For 7 precursors, its temperatures of decomposition were a mean 219 K from the published ones (42% of the absolute temperature; +162 K with its sign), or 120 K (23%; +40 K) if their carbon can become graphite, against 85 K for guessing their median. Many of the published ones are only upper bounds, and one is disputed. On the old cases, which are no test of the changes, it grew the metal in 19 of the 24 that did (RPBE in 4, and rev-vdW-DF2 in 2 if every adsorbate crowds every other), and wrongly in 3 of the 11 that didn't. It was off by 78 K (16%; +58 K) in 18 lowest reported temperatures of growth, against 47 K for guessing, and by 267 K (50%; +255 K) in 8 of decomposition, or 126 K (24%; +37 K) with graphite, against 86 K. Temperatures outside 50 to 650 °C count as those ends, and without graphite 9 of the 15 precursors didn't decompose below 650 °C. Most of the processes that grew the metal burn the ligands of Ru, Rh or Ir, and none confirms the model's growth from a chloride, or of a silicide or an aluminide.", "The model also missed our pass mark on published processes for Co, Cu, Ni, Pt, W and four nitrides, with no silicide or aluminide among them. They were listed beforehand, but the model was then changed after runs on closely related cycles, and a few weren't calculated. In rev-vdW-DF2 it grew the metal in 13 of 15 that did (7 if every adsorbate crowds every other, and 4 in RPBE), though two of those were only a Cu precursor's own decomposition. The count stayed at 13 until more of nitrogen's steps were added, which made it 14, but that came after these results had been seen, so the gain is no test. It grew the metal in just 2 of 12 more that had been set aside as poorer tests. It grew a conducting nitride in 2 of 10 that did, and only from 450 °C. Of 28 that gave an oxide, another nitride or nothing, it wrongly grew the conductor in 11 (4 with that crowding), and nothing in 14. With O₂ or O₃ as the only co-reactant, all 12 processes of Co, Cu, Ni and W really gave oxides, but it gave the metal in 7. It was off by a mean 122 K (23% of the absolute temperature; +89 K with its sign) in 11 lowest reported temperatures of growth, most of all on the nitrides, against 79 K for guessing their median. In 11 temperatures of decomposition, many only bounds and none on Cu or Ni, it was off by 264 K (51%; +264 K), or 135 K (26%; +84 K) with graphite, against 66 K. Those figures count as 650 °C the 2 that didn't grow below that, and the 7 that didn't decompose (1 with graphite).", "Against the tabulated enthalpies of 26 whole reactions of 12 precursors (halides, carbonyls and RuO₄), for each molecule of precursor, the mean absolute error was 1.57 eV (47% of the mean size) in rev-vdW-DF2, 1.59 (47%) in r²SCAN+rVV10, 1.94 (57%) in optB88-vdW and 1.76 (52%) in RPBE. Every one was too far uphill in every method, so the methods' spread doesn't show this error. VASP repeated three of them in all but RPBE, and was a further 0.05 to 0.36 eV uphill (2% to 13% of the error). In rev-vdW-DF2, 93 differences between them of over 0.3 eV (5.1 on average) were 15% off, and 95% had the right sign. So rev-vdW-DF2 missed our pass mark (0.5 eV and 15%). For 3 that burn two precursors' ligands, the mean absolute error was 5.53 eV (8.9% of the mean size) in rev-vdW-DF2, 4.46 (7.1%) in r²SCAN+rVV10, 5.67 (9.1%) in optB88-vdW and 4.88 (7.8%) in RPBE. So rev-vdW-DF2 missed our pass mark (the same).", "Against 15 barriers of small molecules on Ru, Rh, Ir and NiAl, derived from measurements (three are those of functionals that match molecular beams, one of them RPBE), the mean absolute error was 0.41 eV (46% of the mean size) in rev-vdW-DF2, 0.50 (55%) in r²SCAN+rVV10, 0.35 (39%) in optB88-vdW and 0.16 (18%) in RPBE. On average rev-vdW-DF2 put the 7 from the gas 0.56 eV (77%) too low, the 5 splittings on the surface 0.29 eV (31%) too low and the 3 recombinations 0.28 eV (22%) too high. In rev-vdW-DF2, 29 differences between them of over 0.2 eV (0.87 on average) were 58% off, and 86% had the right sign. So rev-vdW-DF2 missed our pass mark (0.2 eV and 25%, with differences under 50% off and 85% right in sign). RPBE met it. Trends between faces are barely tested. No measured case had a halogen, a precursor or a large ligand, or was on Mo or a silicide.", "Against 9 binding energies of H, O and small molecules on Ru, Rh and Ir, derived from measurements, the mean absolute error was 0.33 eV (29% of the mean size) in rev-vdW-DF2, 0.49 (43%) in r²SCAN+rVV10, 0.33 (29%) in optB88-vdW and 0.29 (25%) in RPBE. In rev-vdW-DF2, all of them were too strong. RPBE's error is mostly that of NH₃ and two alkanes, which it binds too weakly or not at all. In rev-vdW-DF2, 7 differences between them of over 0.2 eV (0.61 on average) were 25% off, and 100% had the right sign. So rev-vdW-DF2 missed our pass mark (0.2 eV and 25%, with differences under 50% off and 85% right in sign). Trends between faces are barely tested. No measured case had a halogen, a precursor or a large ligand, or was on Mo or a compound."], "this_network": {"fragments": 8, "steps": {"with a saddle": 4, "with an estimated top": 2, "dropped, since a fragment of theirs falls apart by itself": 2}, "layers": 2}, "how_steps_are_given": "Each functional's list is the reaction energy and the barrier (electronic, in eV), and log10 of the rate constant per second at 200, 300 and 400 °C. All are for the bare face, and count from reactants that lie apart, so crowding changes them. A rate is the constant times each reactant's coverage, and a landing's is for one site at its dose's pressure. The bonds and the prefactor are rev-vdW-DF2's, and the prefactor goes with the electronic barrier at 300 °C. The lists of fastest steps rank only scissions, chosen transfers and desorption, and not additions or most other reverse steps, which may be faster.", "cycle": {"simulation": "rev-vdW-DF2's at 275 °C", "outcome": "self-limited growth", "its last cycle's balance for each Ni atom, to two figures, without traces but with side reactions, which an endless supply of gas can make huge": "0.091 [NiCl2]2(g) + 0.82 NiCl2(g) + 0.99 H2(g) → Ni(s) + 2 HCl(g)", "route": "One closed route along that cycle's net flows, for one unit of Ni. Others run beside it, so its net reaction needn't be the balance.", "net": {"reaction": "NiCl2(g) + H2(g) → Ni(s) + 2 HCl(g)", "electronic energy, and free energy at 200, 300 and 400 °C with each gas at 1 bar, in eV": {"rev-vdW-DF2": [-1.43, -1.29, -1.26, -1.24], "r²SCAN+rVV10": [-1.07, -0.93, -0.91, -0.89], "optB88-vdW": [-1.27, -1.13, -1.11, -1.08], "RPBE": [-0.96, -0.82, -0.8, -0.77]}, "agreement": "The functionals agree on the sign at 300 °C, where they differ by up to 0.46 eV, or 45% of its mean size.", "by_other_methods": {"about": "Enthalpy at 298 K, partly from measurement. The gases and the solid's free atoms are in each method, in Gaussians, with rev-vdW-DF2's vibrations. The atoms condense by their elements' measured enthalpies of sublimation (CRC Handbook, 2000), and a compound forms from its elements in rev-vdW-DF2. It has no spin–orbit coupling, whose lowering of a heavy atom would put deposition further downhill. No rate or simulation uses it. Against the tabulated enthalpies of 12 reductions of gaseous halides and oxides by H₂, the mean absolute error was 0.46 eV (20% of the mean size) in ωB97M-V, 0.55 (23%) in ωB97M(2) and 0.35 (15%) in CCSD(T). So ωB97M-V missed our pass mark (0.5 eV and 15%). On the 26 reactions by which the slabs' methods were checked, the mean absolute error was 0.72 eV (21% of the mean size) in ωB97M-V, 0.85 (25%) in ωB97M(2) and 0.32 (9.4%) in CCSD(T). On the 3 that burn ligands, the mean absolute error was 1.68 eV (2.7% of the mean size) in ωB97M-V, 1.68 (2.7%) in ωB97M(2) and 0.32 (2.1%) in CCSD(T) (on the 1 that gave a value). No scored case had Rh or Ir. The double hybrid ωB97M(2) can break down on Ni and Co complexes: it gives 4.0 eV for Ni(CO)4 → Ni + 4 CO, over twice CCSD(T)'s 1.9. No scored case had Co.", "enthalpy_at_25_°C_eV": {"CCSD(T)": -1.19, "ωB97M-V": -1.25, "ωB97M(2)": -1.04}}}, "doses": [{"dose": "NiCl2", "sum": "NiCl2(g) → Ni(s) + 2 Cl*", "steps": [{"step": "NiCl2(g) → NiCl2*", "rev-vdW-DF2": [-3.18, 0.0], "r²SCAN+rVV10": [0.0], "optB88-vdW": [-3.14, 0.0, 3.5], "RPBE": [-1.83, 0.0, 3.9]}, {"step": "NiCl2* → NiCl* + Cl*", "rev-vdW-DF2": [0.14, 0.32, 9.3, 9.8, 10.3], "r²SCAN+rVV10": [0.07, 0.27, 9.8, 10.3, 10.6], "optB88-vdW": [0.14, 0.32, 9.3, 9.9, 10.3], "RPBE": [0.12, 0.31, 9.4, 10.0, 10.4], "bonds_at_the_saddle": "Ni–Cl 2.81 Å", "log10_prefactor": 12.7}, {"step": "NiCl* → Ni* + Cl*", "rev-vdW-DF2": [0.01, 0.23, 9.9, 10.4, 10.7], "r²SCAN+rVV10": [-0.02, 0.14, 10.9, 11.2, 11.4], "optB88-vdW": [0.05, 0.28, 9.5, 10.0, 10.4], "RPBE": [0.12, 0.37, 8.5, 9.1, 9.6], "bonds_at_the_saddle": "Ni–Cl 2.77 Å", "log10_prefactor": 12.4}, {"step": "Ni* → Ni(s)", "reaction_energy_eV": {"rev-vdW-DF2": -1.17, "r²SCAN+rVV10": -1.26, "optB88-vdW": -1.11, "RPBE": -1.05}}]}, {"dose": "H2", "sum": "H2(g) + 2 Cl* → 2 HCl(g)", "steps": [{"step": "H2(g) → H2*", "rev-vdW-DF2": [-0.26, 0.0, 5.8, 5.7, 5.7], "r²SCAN+rVV10": [-0.35, 0.0, 5.8, 5.7, 5.7], "optB88-vdW": [-0.2, 0.0, 5.8, 5.7, 5.7], "RPBE": [0.0, 0.0, 4.2, 4.4, 4.5]}, {"step": "H2* → 2 H*, with no saddle by assumption", "note": "Many starts of H2* fell apart as they relaxed on the learned potential PET-MAD, so the simulation lets it split and rejoin with no saddle, beside any path that has one. DFT didn't test that.", "reaction_energy_eV": {"rev-vdW-DF2": -0.82, "r²SCAN+rVV10": -0.85, "optB88-vdW": -0.79, "RPBE": -0.76}}, {"step": "Cl* + H* → HCl*", "times": "2", "note": "Its top isn't a converged saddle, but is held where a learned potential's was.", "rev-vdW-DF2": [1.69, 1.76, -0.1], "r²SCAN+rVV10": [1.96, 2.07, -6.8, -2.8, 0.0], "optB88-vdW": [1.63, 1.68, -2.6, 0.6, 2.9], "RPBE": [1.41, 1.41, 0.2, 3.0, 5.0], "log10_prefactor": 15.4}, {"step": "HCl* → HCl(g)", "times": "2", "rev-vdW-DF2": [0.23, 0.23, 11.3, 11.6, 11.8], "r²SCAN+rVV10": [0.32, 0.32, 10.4, 10.8, 11.1], "optB88-vdW": [0.26, 0.26, 11.0, 11.4, 11.6], "RPBE": [-0.19, 0.0, 13.0, 13.1, 13.1], "log10_prefactor": 13.7}]}]}, "competing_reactions": {"fastest_steps_of_each_reactant_and_ligand": {"NiCl2*": [{"step": "NiCl2* → NiCl* + Cl*", "values": "as above"}, {"step": "NiCl2* + H* → NiCl* + HCl*", "note": "Its top is the highest of several saddles.", "rev-vdW-DF2": [1.83, 1.87, -5.4, -1.8, 0.7], "r²SCAN+rVV10": [2.04, 2.1, -7.9, -3.9, -1.1], "optB88-vdW": [1.77, 1.78, -4.5, -1.0, 1.4], "RPBE": [1.53, 1.53, -1.3, 1.8, 3.9], "bonds_at_the_saddle": "Ni–Cl 3.53 Å, Cl–H 1.30 Å", "log10_prefactor": 14.6}, {"step": "NiCl2* → NiCl2(g)", "rev-vdW-DF2": [3.18, 3.18, -16.5, -10.7, -6.7], "r²SCAN+rVV10": [-17.1, -11.3, -7.2], "optB88-vdW": [3.14, 3.14, -16.1, -10.4, -6.4], "RPBE": [1.83, 1.83, -2.2, 1.1, 3.3], "log10_prefactor": 17.2}], "H2*": [{"step": "H2* → 2 H*", "rev-vdW-DF2": [-0.82, 0.07, 13.0, 13.1, 13.1], "r²SCAN+rVV10": [-0.85, 0.07, 13.0, 13.1, 13.1], "optB88-vdW": [-0.79, 0.1, 12.8, 12.9, 12.9], "RPBE": [-0.76, 0.09, 12.9, 13.0, 13.0], "bonds_at_the_saddle": "H–H 1.13 Å", "log10_prefactor": 13.7}, {"step": "H2* → H2(g)", "rev-vdW-DF2": [0.26, 0.26, 11.8, 12.2, 12.4], "r²SCAN+rVV10": [0.35, 0.35, 10.9, 11.4, 11.7], "optB88-vdW": [0.2, 0.2, 12.5, 12.7, 12.9], "RPBE": [0.0, 0.0, 13.0, 13.1, 13.1], "log10_prefactor": 14.4}]}, "the_precursor_alone": {"about": "One dose and purge of the precursor on the clean face at 400 °C, in rev-vdW-DF2's simulation.", "gases_given_off_less_taken_up_per_nm2": {"NiCl2(g)": -6.2, "[NiCl2]2(g)": -0.019}, "left_on_each_nm2": {"Cl*": 7.7}, "doubt": "For its gases to leave at 400 °C, the model's crowding has to weaken their binding: Cl2's by at least 2.2 eV. On a real face they may stay, or react in another way.", "one_of_its_routes": "NiCl2(g) → Ni(s) + 2 Cl*", "steps": [{"step": "NiCl2(g) → NiCl2*", "values": "as above"}, {"step": "NiCl2* → NiCl* + Cl*", "values": "as above"}, {"step": "NiCl* → Ni* + Cl*", "values": "as above"}, {"step": "Ni* → Ni(s)", "values": "as above"}]}, "by_thermodynamics": {"about": "Each reactant's most favourable overall reaction by itself or with the film, whatever its rate, among the calculated solids and this network's gases, by rev-vdW-DF2's free energy at 300 °C.", "NiCl2": {"reaction": "NiCl2(g) → NiCl2(s)", "electronic energy, and free energy at 200, 300 and 400 °C with each gas at 1 bar, in eV": {"rev-vdW-DF2": [-2.03, -1.04, -0.84, -0.64], "r²SCAN+rVV10": [-2.61, -1.61, -1.41, -1.22], "optB88-vdW": [-2.18, -1.18, -0.99, -0.79], "RPBE": [-0.91, 0.09, 0.29, 0.48]}, "agreement": "The functionals disagree on the sign at 300 °C, where they differ by up to 1.70 eV, or 193% of its mean size."}, "H2": "none"}, "decomposition_in_the_gas": {"method": "Single points in Gaussian bases in our DFT code, on PBE0-D3(BJ) structures, for the single steps that a search with the learned potential OrbMol-v2 found likeliest. Saddles have transition-state theory's rates, and bonds that break without one a ceiling, from rejoining at every collision. The rates are for 10 Pa of the vapour in 100 Pa of N2, and are forward ones alone, so less is lost where the products rejoin. Surfaces, chains and routes of several steps aren't counted, and can be far faster. Against 5 measured rates of silanes' and aluminium alkyls' eliminations at high pressure, the rates were off by a mean factor of 18.1 in ωB97M-V, 19.8 in PBE0-D3(BJ) and 86.0 in r²SCAN-D4. As free-energy barriers, in ωB97M-V, 8 differences between them of over 0.2 eV (0.68 on average) were 29% off, and 100% had the right sign. So ωB97M-V missed our pass mark (tenfold, with differences under 50% off and 85% right in sign). No transition metal's rate was checked, nor the slowing at low pressure. These rates aren't in the simulation.", "NiCl2": {"fastest_at_400_°C": "NiCl2 → NiCl + Cl", "doubts": ["These are the rates of the route through single NiCl2 alone, and neither the vapour's rate nor a ceiling on it: at 300 °C it's mostly oligomers, which may decompose far faster by themselves."], "log10 of the calculated channels' forward rate per second at 200, 300 and 400 °C": {"ωB97M-V": [-29.8, -21.9, -16.8], "PBE0-D3(BJ)": [-31.4, -23.2, -17.9], "r²SCAN-D4": [-35.1, -26.2, -20.6], "ωB97M(2)": [-28.6, -20.9, -16.0], "CCSD(T)": [-32.5, -24.1, -18.7]}, "notes_on_the_results": {"doubts": ["The splitting of Ni2Cl4 isn't counted as decomposition. In ωB97M-V, under 0.1% of the formula units in 10 Pa are single NiCl2 at 100 °C, and 96.7% at 400 °C. The total lacks their reactions with each other, and the oligomers' own channels."]}}, "H2": {"fastest_at_400_°C": "H2 → 2 H", "log10 of a ceiling on the calculated channels' forward rate per second at 200, 300 and 400 °C": {"ωB97M-V": [-39.8, -31.6, -25.8], "PBE0-D3(BJ)": [-38.0, -30.1, -24.5], "r²SCAN-D4": [-39.4, -31.3, -25.6], "ωB97M(2)": [-39.8, -31.6, -25.8], "CCSD(T)": [-40.2, -31.9, -26.1]}}}}, "simulated_growth": {"about": "Simulated every 25 °C. Growth is the metal's atoms a nm² in the last cycle, and counts from 0.15. It's unlimited, as in chemical vapour deposition, if it's over 30 or if a dose of the precursor by itself still deposits over a quarter as much after 200 to 1,900 s of it, on the shared steps, which lack any traps or routes that this cycle's add. That deposit may then still be changing, by tenfold or more. What one reactant deposits otherwise is named at about that share, and etching is a net loss of the metal. Such rates assume an endless supply of gas. Self-limited growth needn't be saturated, since the cycle may clear the residues that stop a reactant by itself. A window is where growth is self-limited, the metal's share of the deposit is within 9 at.% of the film's, the precursor doesn't go on depositing with its residues, and no foreign solid is named. One is named only if it's favoured at the end of every dose (in unlimited growth, of the precursor's), among the elements and the incomplete set of compounds, nearly all binary, that were calculated. The face also has to hold over one atom a nm² of each of its foreign elements, even if only in whole ligands, so a solid may be favoured within a window too. Of several, the one that gains most for each of its atoms is named, though another may be more stable. All four functionals put every checked deposition from a halide, a carbonyl or RuO4 too far uphill, by about half of its enthalpy's mean size, so a lack of growth, or etching, may be false even where they agree.", "doubt": "For this halide the functionals may err downhill. rev-vdW-DF2's enthalpy of NiCl2(g) → Ni(s) + Cl2(g) at 25 °C is 0.29 eV, 63% under CCSD(T)'s 0.78 (which uses the metal's measured sublimation), and optB88-vdW's is near it. So their growth, above all by the precursor alone, may be false or begin too cold. In rev-vdW-DF2 NiCl2's dose is over 10,000 times its vapour pressure at 50 to 275 °C, so it would probably just condense there. The model doesn't let it, so any growth there may be false.", "rev-vdW-DF2": {"°C": [100, 150, 200, 250, 300, 350, 400], "Ni in a cycle": [0.021, 0.43, 1.4, 2.0, 3.5, 4.5, 6.2], "Ni from the precursor alone": [0.02, 0, 0, 0, 0.053, 0.41], "at_125_°C_where_the_cycles_give_no_growth": {"left_on_each_nm2": {"Cl*": 8.0}, "most_limiting_step": "Cl* + H* → HCl*, in the dose and purge of H2. Its barrier on the bare face is 1.76 eV. Made ten times faster both ways, it raises the growth a few cycles later from 0.11 to 0.44, the most of 4 tried that pile up no residue. Over the last 20 of 200 more cycles the mean growth is 0.44 with that haste, and 0.11 without."}}, "r²SCAN+rVV10": {"outcomes": {"50 to 175 °C": "no growth of Ni, with solid NiCl2 favoured", "200 to 650 °C": "self-limited growth"}, "°C": [100, 150, 200, 250, 300, 350, 400], "Ni in a cycle": [0, 0.022, 0.27, 0.84, 2.1, 2.1, 2.4], "Ni from the precursor alone": [0.013, 0, 0, 0, 0, 0, 0], "at_175_°C_where_the_cycles_give_no_growth": {"left_on_each_nm2": {"Cl*": 8.4}, "most_limiting_step": "Cl* + H* → HCl*, in the dose and purge of H2. Its barrier on the bare face is 2.07 eV. Made ten times faster both ways, it raises the growth a few cycles later from 0.14 to 0.22, the most of 3 tried that pile up no residue. Over the last 20 of 200 more cycles the mean growth is 0.22 with that haste, and 0.14 without."}}, "optB88-vdW": {"outcomes": {"50 to 125 °C": "no growth of Ni", "150 to 400 °C": "self-limited growth", "425 to 650 °C": "unlimited growth"}, "°C": [100, 150, 200, 250, 300, 350, 400], "Ni in a cycle": [0.026, 0.52, 1.6, 2.0, 4.3, 4.9], "Ni from the precursor alone": [0.017, 0, 0, 0, 0.028, 0.22, 1.1], "at_125_°C_where_the_cycles_give_no_growth": {"left_on_each_nm2": {"Cl*": 8.0}, "most_limiting_step": "Cl* + H* → HCl*, in the dose and purge of H2. Its barrier on the bare face is 1.68 eV. Made ten times faster both ways, it raises the growth a few cycles later from 0.15 to 0.56, the most of 3 tried that pile up no residue. Over the last 20 of 200 more cycles the mean growth is 0.56 with that haste, and 0.15 without."}}, "RPBE": {"outcomes": {"50 to 475 °C": "self-limited growth", "500 to 625 °C": "no growth of Ni", "650 °C": "unlimited growth"}, "°C": [100, 150, 200, 250, 300, 350, 400], "Ni in a cycle": [0.7, 1.1, 2.4, 2.4, 1.8], "Ni from the precursor alone": [0, 0, 0, 0, 0, 0, 0]}, "rev-vdW-DF2, if every adsorbate crowds every other": {"50 to 125 °C": "no growth of Ni", "150 to 375 °C": "self-limited growth", "400 to 650 °C": "unlimited growth"}, "rev-vdW-DF2, if a metal atom can join or leave the film with one halogen, as at a kink": {"50 to 125 °C": "no growth of Ni", "150 to 325 °C": "self-limited growth", "350 to 650 °C": "unlimited growth"}}, "one_simulated_cycle": {"about": "Cycle 3 of rev-vdW-DF2's simulation at 275 °C, on each nm². Only the largest amounts are given.", "doses": [{"dose": "NiCl2", "gases_given_off_less_taken_up": {"NiCl2(g)": -2.2, "[NiCl2]2(g)": -0.24, "Cl2(g)": 0.016}, "left_after_its_purge": {"Cl*": 8.3}}, {"dose": "H2", "gases_given_off_less_taken_up": {"HCl(g)": 5.3, "H2(g)": -2.6}, "left_after_its_purge": {"Cl*": 3.0}}]}, "simulated_window_up_to_400_°C": {"rev-vdW-DF2": "150 to 375 °C", "r²SCAN+rVV10": "200 to 400 °C", "optB88-vdW": "150 to 400 °C", "RPBE": "50 to 400 °C", "agreement": "All have one, and share 200 to 375 °C.", "rev-vdW-DF2, if every adsorbate crowds every other": "150 to 375 °C", "rev-vdW-DF2, if a metal atom can join or leave the film with one halogen, as at a kink": "150 to 325 °C", "caveat": "Within rev-vdW-DF2's window, a long dose of the precursor by itself favours solid NiCl2. So it would condense at this pressure.", "solids_within_a_cycle": "At 275 °C rev-vdW-DF2 favours solid NiCl2 after NiCl2, by 0.06 eV an atom. The model keeps such atoms on top, for another dose to remove, so a real film may be less pure, or that solid."}}